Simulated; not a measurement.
{"formula": "Sc5Cu4Zn", "space_group": "P4/mmm", "property": "Bader charges", "method": {"name": "r²SCAN, with Bader's analysis of the density", "program": "our DFT code", "known_error": "In our tests on over 100 crystals, our DFT code's and VASP's mean charges of an element differed by 0.01 e in the median, and by about 0.3 e at most, in perchlorates, where our DFT code's match a calculation with all the electrons."}, "notes": ["A Bader charge is not an oxidation state: in a salt it's usually smaller, and in an alloy it also counts how the atoms share the space.", "Our own script averages the atoms' charges, and gives any maximum of the density on a bond between two like atoms of a non-metal or metalloid to those atoms.", "Electrons between the atoms, as in an electride, count as an atom's unless the density has a maximum there."], "structure": {"cell": {"a": 3.253, "c": 16.305}, "sites": [["Sc", "1a", 0, 0, 0], ["Sc", "2g", 0, 0, 0.1974], ["Sc", "2g", 0, 0, 0.3943], ["Cu", "2h", 0.5, 0.5, 0.0984], ["Cu", "2h", 0.5, 0.5, 0.2974], ["Zn", "1d", 0.5, 0.5, 0.5]], "relaxed_in": "r²SCAN", "starting_structure": "a calculated one from the Alexandria database"}, "values": {"mean_charges_e": {"Sc": 1.49, "Cu": -1.51, "Zn": -1.38}, "mean_basin_volumes_Å3": {"Sc": 11.7, "Cu": 22.5, "Zn": 23.8}}, "ground_state": {"method": "r²SCAN", "program": "our DFT code", "energy_above_hull_meV_per_atom": 1, "magnetic_order": "none"}, "run_times": {"this_property": ["Our DFT code, r²SCAN single point with Bader charges (10 atoms, 484 k-points): 33 s on 4 vCPUs (AMD EPYC)."]}}